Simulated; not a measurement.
{"formula": "CsMoP2O7", "space_group": "P2_1/c", "property": "relaxed structure and formation energy", "method": {"name": "r²SCAN+U (U = 2.7 eV on Mo)", "program": "dft", "known_error": "On oxides and halides with a U in our tests, it missed measured formation enthalpies by 0.03 eV per atom and volumes by 1% on average. Its competing phases and elements may have used any of our builds. Put on one zero, their energies agreed within 0.13 meV per atom in nine of ten, but about one magnetic run in fifty ended in another state."}, "notes": ["A learned potential took the relaxation's first steps, and DFT finished it. No distortion of lower symmetry was looked for, except any that an order of spins or orbitals brings, so the crystal may be unstable against one.", "The hull is built from a list of measured and predicted phases of these elements, in the same method. Most of those were relaxed by a learned potential and then loosely by DFT, which in a few left the potential's cell as it was.", "The energies of the metals with a U, and of O₂, F₂ and Cl₂, each have a shift that is fitted to measured formation enthalpies.", "A label such as P1 counts that element's sites, in the structure's order.", "The formation energy is relative to bcc Cs, Mo's fitted energy, black P (measured enthalpies usually start from red P or else from white P, which lies higher) and O₂'s fitted energy.", "Our list of phases has no other structure of this formula, so none was compared.", "The gap in r²SCAN+U may be too narrow, but a U on Mo or W can also open a gap in a crystal that is really a metal.", "r²SCAN+U can choose the wrong magnetic order, or give one to a crystal that really has none."], "caution": "Some of these results are doubtful; see the notes after them.", "structure": {"cell": {"a": 7.749, "b": 10.435, "c": 8.549, "beta": 104.76}, "sites": [["Cs", "4e", 0.1955, 0.1923, 0.0483], ["Mo", "4e", 0.2378, 0.6008, 0.2581], ["P", "4e", 0.1293, 0.5977, 0.8284], ["P", "4e", 0.4284, 0.6306, 0.6864], ["O", "4e", 0.0035, 0.0036, 0.7723], ["O", "4e", 0.0853, 0.7324, 0.7598], ["O", "4e", 0.144, 0.5895, 0.0062], ["O", "4e", 0.3217, 0.5594, 0.8022], ["O", "4e", 0.3229, 0.6028, 0.5155], ["O", "4e", 0.3858, 0.0734, 0.767], ["O", "4e", 0.4414, 0.7276, 0.2311]], "relaxed_in": "r²SCAN+U (U = 2.7 eV on Mo)", "before_relaxation": {"source": "a calculated one from the Materials Project", "space_group": "P2_1/c", "cell": {"a": 7.878, "b": 10.611, "c": 8.676, "beta": 105.08}, "sites": [["Cs", "4e", 0.1966, 0.1917, 0.0513], ["Mo", "4e", 0.2391, 0.6015, 0.2569], ["P", "4e", 0.1266, 0.5988, 0.8267], ["P", "4e", 0.4259, 0.6288, 0.6862], ["O", "4e", 0.0083, 0.0063, 0.7722], ["O", "4e", 0.0832, 0.7328, 0.7591], ["O", "4e", 0.1455, 0.5901, 0.0039], ["O", "4e", 0.3154, 0.5583, 0.7975], ["O", "4e", 0.3246, 0.6023, 0.5147], ["O", "4e", 0.3907, 0.0702, 0.7637], ["O", "4e", 0.4407, 0.7309, 0.2324]]}}, "values": {"formation_energy_eV_per_atom": -2.481, "energy_above_hull_meV_per_atom": 0, "band_gap_eV": 4.37, "gap_is_direct": true, "least_direct_gap_eV": 4.37, "density_g_per_cm3": 4.0, "volume_Å3_per_atom": 15.19, "magnetic_order": "antiferromagnetic", "kind_of_order_is_decided_in_this_method": true, "net_moment_μB_per_formula_unit": 0.0, "dimensions_of_bonding": 3, "is_polar": false, "nearest_neighbours_Å": {"P–O": 1.5, "Mo–O": 2.09, "Cs–O": 2.98}, "neighbours": {"Cs": "10 O at 2.98 to 3.42 Å [2 more O at 4.02 Å]", "Mo": "6 O at 2.09 to 2.15 Å [MoO₆ octahedron, angles 85 to 97°]", "P1 and P2": "4 O at 1.50 to 1.62 Å", "O1, O2 and O6": "1 P at 1.52 to 1.53 Å, 1 Mo at 2.11 to 2.15 Å (P–O–Mo 134 to 144°) and 2 Cs at 2.99 to 3.36 Å", "O3 and O5": "1 P at 1.50 to 1.51 Å, 1 Mo at 2.09 to 2.13 Å (P–O–Mo 162 to 163°) and 1 Cs at 3.27 to 3.42 Å", "O4": "2 P at 1.61 and 1.62 Å (127° apart) and 1 Cs at 3.39 Å", "O7": "1 P at 1.52 Å, 1 Mo at 2.12 Å (P–O–Mo 129°) and 1 Cs at 2.98 Å"}, "shortest_distances_of_other_pairs_Å": {"Cs–P": 3.68}, "lowest_mixture_of_other_formulas": [{"formula": "MoPO4", "space_group": "Cmcm", "share_of_atoms": 0.545, "formation_energy_eV_per_atom": -2.339, "structure_is_by_analogy": true}, {"formula": "CsPO3", "space_group": "P2_1/c", "share_of_atoms": 0.455, "formation_energy_eV_per_atom": -2.541, "structure_is_from": "the Materials Project"}], "energy_above_that_mixture_meV_per_atom": -50}, "notes_on_the_results": {"notes": ["One compound that might be among its lowest competing phases, Cs₃Mo₅O₄(P₂O₇)₃ (from the Materials Project, space group P31c, with 78 atoms in its primitive cell), went uncalculated, so the energy above the hull may be too low.", "Through its 6 O, Mo shares corners with 6 P. Through its 4 O, each P shares corners with 3 Mo and 1 P (P–O–P 127°). That count leaves out Cs.", "The relaxed crystal is itself among the listed phases, one from the Materials Project, and the Materials Project or the COD lists a sample in its space group.", "Occupations of the d shells' natural orbitals, out of 1 for each spin, with U = 2.7 eV on Mo: Mo, majority 0.99, 0.98 × 2, 0.26, 0.25 and minority 0.23, 0.22, 0.10, 0.09, 0.08.", "The band gap is direct, at the zone-boundary point k = (0, 0, 0.5). The valence bands are as high at the zone-boundary point k = (0.5, 0.5, −0.5), to within 0.01 eV. Here k is in the reciprocal axes of the conventional cell."]}, "run_times": {"relaxation_and_ground_state": ["The learned potential PET-MAD, first guess at the structure, which DFT may not use (44 atoms): 23 s on 4 vCPUs (AMD EPYC).", "r²SCAN+U single point, 22 runs (spin-polarised): from 11 s (44 atoms, 24 k-points, light settings) to 1.8 min (44 atoms, 72 k-points) on 16 vCPUs (AMD EPYC), summing to 13 min.", "r²SCAN+U single point (44 atoms, 16 k-points, light settings): 30 s on 4 vCPUs (AMD EPYC).", "r²SCAN+U relaxation (44 atoms, 16 k-points, spin-polarised, 9 steps): 39 s on 16 vCPUs (AMD EPYC).", "r²SCAN+U single point with band energies, 3 runs (44 atoms, 72 k-points, spin-polarised): from 99 s (bands at 10 k-points) to 3.0 min (bands at 69 k-points) on 16 vCPUs (AMD EPYC), summing to 7.0 min.", "Together these used 5.5 vCPU-hours."]}}